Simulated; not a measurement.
{"formula": "Ni2MnO2(BO3)", "space_group": "Pbam", "property": "effective masses", "method": {"name": "r²SCAN+U without spin–orbit coupling or phonons, as the bare bands' conductivity masses, averaged over each edge's carriers at 300 K", "program": "The DFT code and BoltzTraP2 26.3.1"}, "notes": ["A carrier's mass is the harmonic mean over directions.", "The distance to the next band is the least at one k-point, among the states within 0.1 eV of the edge.", "The moments are held in their order, which a real crystal may have lost at 300 K. Another order, even of nearly the same energy, can halve or double a heavy mass.", "Values are capped at 50 mₑ. A heavier mass is only rough, and the interpolation's noise can make it far too light.", "These masses can depend strongly on the U, and with the same U two codes differed by a quarter in one of our tests. Real carriers in such a crystal may hop as small polarons, which are left out.", "The remaining notes are on the crystal's structure and ground state.", "In our tests on oxides, the gap in r²SCAN with a U missed measured ones by 0.5 eV on average, and was about as often too wide as too narrow.", "r²SCAN+U can choose the wrong magnetic order, or give one to a crystal that really has none."], "caution": "Some of these results are doubtful; see the notes after them.", "values": {"electron_mass_mₑ": 3.0, "electron_masses_by_direction_mₑ": {"along c": 1.2, "along a": 5.5, "along b": "over 50"}, "electron_density_of_states_mass_mₑ": 5.7, "effective_density_of_conduction_states_at_300_K_per_cm3": 3.4e+20, "distance_to_the_next_conduction_band_of_its_spin_eV": 0.0, "hole_mass_mₑ": 6.2, "hole_masses_by_direction_mₑ": {"along c": 3.0, "along b": 7.1, "along a": "over 50"}, "hole_density_of_states_mass_mₑ": 10, "effective_density_of_valence_states_at_300_K_per_cm3": 8.4e+20, "distance_to_the_next_valence_band_of_its_spin_eV": 0.0}, "structure": {"cell": {"a": 9.125, "b": 12.58, "c": 2.946}, "sites": [["Ni", "2a", 0, 0, 0], ["Ni", "2d", 0, 0.5, 0.5], ["Ni", "4g", 0.004, 0.2805, 0], ["Mn", "4h", 0.2412, 0.1153, 0.5], ["B", "4h", 0.2208, 0.8612, 0.5], ["O", "4g", 0.1109, 0.1429, 0], ["O", "4g", 0.1179, 0.58, 0], ["O", "4h", 0.1269, 0.3605, 0.5], ["O", "4h", 0.1446, 0.7667, 0.5], ["O", "4h", 0.1463, 0.956, 0.5]], "relaxed_in": "r²SCAN+U (U = 2.4 eV on Ni and 1.7 eV on Mn)", "starting_structure": "a guess, made by putting other elements into another crystal's structure, and relaxing or resizing it with learned potentials"}, "ground_state": {"method": "r²SCAN+U", "program": "dft", "energy_above_hull_meV_per_atom": 0, "magnetic_order": "antiferromagnetic"}, "notes_on_the_results": {"notes": ["Electrons: 1.22 mₑ along c, 5.47 along a and 430 along b, with a harmonic mean of 2.99. Their density-of-states mass, with all bands and valleys, is 5.68 mₑ. Two bands of one spin meet at the edge, to within 5 meV.", "Holes: 3.00 mₑ along c, 7.08 along b and 110 along a, with a harmonic mean of 6.21. Their density-of-states mass, with all bands and valleys, is 10.4 mₑ. Two bands of one spin meet at the edge, to within 5 meV.", "The gap of these bands, 1.25 eV, is well under HSE06's, 2.72, but HSE06 can overstate the gaps of such compounds, so either may be the nearer.", "The magnetic cell is twice as large as the crystal's primitive cell. That folds the bands, so the next band can be the same one, brought from another wavevector.", "The remaining notes are on the crystal's structure and ground state.", "In rougher runs, whose k-points may differ, another magnetic order lies only 1.7 meV per Ni or Mn atom above the one that is given, and has a gap in r²SCAN+U that is about 0.4 eV narrower.", "In its magnetic order, a distortion shifts atoms by up to 0.01 Å, which is averaged out in the structure that is given."], "on_the_method": {"known_error": "We have no test on magnets or on bands as narrow as its holes', whose masses depend strongly on the functional and the U, and whose real carriers often hop as small polarons."}}, "run_times": {"this_property": ["r²SCAN+U single point with band energies, 8 runs (72 atoms, 60 k-points, spin-polarised): from 73 s (bands at 1 k-point) to 8.3 min (bands at 160 k-points) on 16 vCPUs (AMD EPYC), summing to 47 min.", "BoltzTraP2, band interpolation and Boltzmann transport (72 atoms, 16 bands, 255 irreducible k-points): 4 s on 4 vCPUs (Intel Xeon).", "Together these used 12 vCPU-hours."]}}